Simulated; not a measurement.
{"formula": "V12GaAl3", "space_group": "Pmmm", "property": "orbital make-up of the electronic states", "method": {"name": "r²SCAN, with Löwdin's projections of the states", "program": "our DFT code", "known_error": "In our tests on 61 crystals, our DFT code and VASP agreed within 0.05 eV on a centre and 1 point on a share nine times in ten, but another choice of orbitals often changes a share by 10 to 60% of itself, and typically moves a centre by 0.1 eV, or by 0.3 for an early metal's d and 0.7 for a metal's p."}, "notes": ["Our DFT code projects the states on free atoms' orbitals, made orthogonal by Löwdin's method, and our own script averages over energy, so counts and shares are approximate.", "A shell's centre is the mean energy of the middle 80% of its filled states, over all its element's atoms, and its marks are the means around their 10% and 90% points. Its count includes its share of the bonds, so a formally empty shell has one too.", "Energies are from the Fermi level, and states are counted down to −17 eV. A shell may have gaps between its marks, so its centre is a mean and needn't be a level. Weight in a distant band can pull a mark far out, and the centre too.", "Densities of states are of both spins, and are converged to about 5%, except beside narrow peaks and in dips. Those at the Fermi level are averaged over about 0.1 eV, so beside a steep edge they take in its tail.", "The rest of the states lies in shells that aren't named, such as most elements' outer s, or in no orbital, as between the atoms. Most metals' empty p shells aren't projected on, so their neighbours' counts and shares take in part of that weight.", "The remaining notes are on the crystal's structure and ground state.", "r²SCAN can give a metal moments that are too large, or that the real one lacks, and can choose the wrong order."], "caution": "The crystal's structure or ground state is in some doubt; see the notes after the results.", "structure": {"cell": {"a": 4.816, "b": 4.805, "c": 9.579}, "sites": [["V", "2i", 0.2505, 0, 0], ["V", "2j", 0.2534, 0, 0.5], ["V", "2r", 0, 0.5, 0.1242], ["V", "2r", 0, 0.5, 0.3723], ["V", "4v", 0.5, 0.2477, 0.2501], ["Ga", "1f", 0.5, 0.5, 0], ["Al", "1h", 0.5, 0.5, 0.5], ["Al", "2q", 0, 0, 0.25]], "relaxed_in": "r²SCAN", "starting_structure": "a calculated one from the Alexandria database"}, "values": {"filled_shells": {"V 3d": {"electrons_per_atom": 4.0, "centre_eV": -1.45, "lower_mark_eV": -3.3, "upper_mark_eV": -0.3}, "Ga 4s": {"electrons_per_atom": 1.2, "centre_eV": -7.26, "lower_mark_eV": -8.4, "upper_mark_eV": -4.4}, "Ga 4p": {"electrons_per_atom": 2.8, "centre_eV": -2.81, "lower_mark_eV": -4.8, "upper_mark_eV": -1.0}, "Al 3p": {"electrons_per_atom": 2.6, "centre_eV": -2.63, "lower_mark_eV": -4.6, "upper_mark_eV": -0.9}}, "states_at_the_fermi_level_per_eV_per_atom": 1.1, "mean_states_per_eV_per_atom_in_ranges_from_the_fermi_level": {"−1.5 to 0 eV": 1.25, "−0.3 to 0 eV": 1.27, "0 to 0.3 eV": 1.06, "0 to 1.5 eV": 0.77}, "shares_at_the_fermi_level_percent": {"V 3d": 85, "Al 3p": 5, "Ga 4p": 2, "the rest": 8}, "states_at_the_fermi_level_per_eV_per_atom_of_its_element": {"V 3d": 1.24, "Ga 4s": 0.025, "Ga 4p": 0.26, "Al 3p": 0.3}}, "ground_state": {"method": "r²SCAN", "program": "our DFT code", "energy_above_hull_meV_per_atom": 83, "magnetic_order": "antiferromagnetic"}, "notes_on_the_results": {"notes": ["Within 1.5 eV of the Fermi level the density of states, per eV and atom and averaged over about 0.1 eV, is highest (1.73) at −1.40 eV. It stays above half of that from −2.18 to +0.42 eV, which reaches beyond those 1.5 eV. Within 1.5 eV of the Fermi level it is lowest (0.47) at +0.65 eV.", "The remaining notes are on the crystal's structure and ground state.", "In its magnetic order, a distortion shifts atoms by up to 0.04 Å, which is averaged out in the structure that is given."]}, "run_times": {"this_property": ["Our DFT code, r²SCAN single point with density of states (32 atoms, 128 k-points, 686-point k-mesh for the density of states, spin-polarised): 8.6 min on 16 vCPUs (AMD EPYC)."]}}